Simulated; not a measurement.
{"material": "amorphous Hf₅₉Al₂₉Zr₁₂ oxide", "family": "optical oxide films and glasses", "design": {"base": "Hf", "second": "Al", "second_percent": 29, "third": "Zr", "third_percent": 12, "fourth": null, "fourth_percent": 0}, "nominal_atomic_percent": {"Al": 10.16, "Hf": 20.67, "O": 64.97, "Zr": 4.2}, "method": "One cell of this glass, which learned potentials quenched from the melt and DFT then relaxed. One cell's values scatter about the glass's. Springs kept the hot anions from pairing. So fast a quench leaves more disorder than a real glass has, and the composition may really crystallise or unmix. VASP then calculated the cells in r²SCAN+rVV10 at one k-point, without spin. A learned potential proposes how the ions follow a strain or a field, and directions in which it slides are pinned. That can leave one cell's modulus a fifth too high. The moduli are Voigt's averages, an upper bound. Neighbours are counted within 1.32 times the cation's usual distance to its three nearest anions, and their means are over the cations. The mean bond length averages each kind of bond's median. The formation energy is from the elements' crystals and molecules, with no correction. The electrons' responses are plain r²SCAN's. The spectrum is of independent electrons on a finer mesh, with the empty bands raised by HSE06's shift. Tauc's line is fitted where α is 30,000 to 200,000 per cm, and no gap is given where it ends well below the cells' lowest transitions. The index is at 633 nm, from ε∞ in a finite field, with that spectrum's dispersion.", "check_against_measurements": {"summary": "Against measurements on dense films and bulk glasses of oxides and oxynitrides, this method's mean error, and its root-mean-square error in a change, were: density 1% low and 5% (45 cases); Young's modulus 18% low and 21% (29 cases); index 1% high and 3% (34 cases); dielectric constant κ 3% low and 37% (76 cases); Tauc gap 13% low and 23% (31 cases, and 1 with no value). Over amorphous materials of all sorts, they were 1% high and 2% for 50 bond lengths, and 1% high and 13% for 53 coordination numbers. No formation energy or thermal conductivity was compared.", "properties": {"density": {"bar": "met", "least_change_taken_as_resolved": "12%"}, "Young's modulus": {"bar": "missed, with an error in a change of 21% (23% among films), against a bar of 11% and 64% for predicting no change", "least_change_taken_as_resolved": "26%"}, "refractive index": {"bar": "missed, with an error in a change of 4.1% among films, against a bar of 3.5% and 19% for predicting no change", "least_change_taken_as_resolved": "7%"}, "dielectric constant κ": {"bar": "missed, with an error in a change of 37% (45% among films), against a bar of 15% and 90% for predicting no change", "least_change_taken_as_resolved": "57%"}, "Tauc gap": {"bar": "missed, with an error in a change of 23%, against a bar of 9% and 39% for predicting no change", "least_change_taken_as_resolved": "26%"}, "mean bond length": {"bar": "missed, with an error in a change of 2.7% among films, against a bar of 2% and 22% for predicting no change", "least_change_taken_as_resolved": "4%"}, "mean coordination number": {"bar": "missed, with an error in a change of 13% (15% among films), against a bar of 10% and 69% for predicting no change", "least_change_taken_as_resolved": "17%"}}}, "atoms_in_the_cell": {"Al": 10, "Hf": 20, "O": 65, "Zr": 5}, "density_g_per_cm3": 7.76, "youngs_modulus_gpa": 155.826, "mean_coordination": 6.257, "mean_bond_length_angstrom": 2.052, "formation_energy_ev_per_atom": -3.612, "bulk_modulus_gpa": 152.796, "shear_modulus_gpa": 58.58, "failures": [], "structure_from_the_learned_potential": {"cubic_cell_side_angstrom": 10.467, "positions_angstrom": {"Al": [[8.531, 5.848, 6.511], [3.975, 0.511, 4.038], [1.724, 1.909, 2.574], [9.172, 6.589, 0.653], [7.945, 8.955, 1.27], [5.036, 10.135, 6.818], [1.485, 9.632, 4.041], [9.893, 0.358, 1.632], [7.362, 4.298, 1.513], [2.071, 6.826, 6.159]], "Hf": [[3.719, 0.768, 9.237], [3.468, 8.065, 8.673], [6.878, 3.837, 4.61], [3.39, 7.355, 3.465], [3.579, 3.928, 4.341], [1.686, 1.378, 6.701], [0.613, 5.821, 8.547], [7.474, 1.577, 9.984], [5.441, 6.381, 6.595], [5.462, 2.915, 7.73], [0.517, 3.99, 5.22], [10.137, 7.302, 3.654], [6.696, 7.078, 3.558], [1.475, 4.48, 1.354], [0.232, 2.332, 9.588], [7.182, 5.318, 9.236], [7.15, 0.309, 3.964], [4.735, 9.638, 1.404], [6.754, 8.573, 8.96], [9.061, 9.156, 6.059]], "O": [[4.751, 9.479, 9.763], [1.308, 2.424, 0.949], [5.508, 8.494, 7.283], [0.361, 2.856, 7.571], [9.151, 5.424, 8.183], [5.202, 7.067, 9.526], [6.345, 8.618, 2.115], [0.219, 10.25, 6.986], [5.039, 7.387, 4.784], [3.496, 4.009, 0.982], [5.334, 3.57, 3.251], [0.007, 1.982, 5.324], [9.412, 7.15, 5.719], [5.849, 0.696, 8.015], [10.364, 7.272, 9.833], [0.195, 6.145, 1.53], [2.123, 8.121, 4.997], [1.078, 5.413, 6.635], [8.657, 8.943, 8.116], [3.619, 7.986, 1.232], [1.413, 3.564, 3.222], [7.19, 6.72, 7.681], [5.058, 6.327, 2.564], [8.409, 10.299, 2.417], [9.328, 1.676, 0.564], [5.194, 2.175, 9.848], [7.184, 10.038, 10.434], [2.4, 0.405, 5.011], [7.74, 7.447, 10.371], [3.388, 2.005, 3.189], [2.047, 9.067, 9.844], [7.067, 5.863, 5.355], [10.0, 9.444, 0.501], [3.641, 0.842, 0.842], [0.841, 0.435, 2.72], [1.302, 8.24, 2.744], [6.9, 2.732, 6.374], [3.551, 9.491, 3.181], [2.828, 5.736, 4.665], [8.08, 0.42, 5.855], [2.578, 6.047, 2.021], [6.967, 2.592, 1.237], [5.462, 4.872, 8.142], [1.299, 7.735, 7.73], [6.029, 4.893, 0.487], [8.649, 7.498, 2.251], [9.026, 1.354, 8.618], [2.37, 3.077, 5.63], [7.525, 5.122, 3.037], [7.747, 2.197, 3.94], [7.333, 3.311, 8.874], [1.53, 0.932, 8.971], [3.382, 9.941, 7.559], [3.533, 6.715, 7.148], [5.5, 0.695, 2.684], [5.27, 0.291, 5.205], [2.523, 6.408, 9.839], [3.544, 2.122, 7.677], [8.554, 4.95, 0.392], [0.032, 5.491, 4.053], [4.994, 4.265, 5.731], [8.95, 4.159, 5.826], [7.528, 8.727, 4.598], [0.751, 4.31, 9.884], [10.269, 9.233, 4.478]], "Zr": [[4.324, 5.967, 0.675], [4.852, 2.489, 1.48], [8.904, 2.128, 6.656], [0.202, 9.305, 8.821], [1.519, 7.694, 0.81]]}}, "structure_relaxed_by_dft": {"cubic_cell_side_angstrom": 10.452, "positions_angstrom": {"Al": [[8.521, 5.841, 6.505], [3.984, 0.506, 4.029], [1.732, 1.901, 2.566], [9.158, 6.581, 0.651], [7.939, 8.937, 1.273], [5.048, 10.142, 6.827], [1.48, 9.618, 4.033], [9.871, 0.368, 1.636], [7.358, 4.27, 1.512], [2.06, 6.812, 6.141]], "Hf": [[3.68, 0.765, 9.242], [3.454, 8.056, 8.642], [6.868, 3.828, 4.61], [3.392, 7.345, 3.456], [3.574, 3.923, 4.33], [1.699, 1.368, 6.689], [0.621, 5.824, 8.539], [7.446, 1.558, 9.945], [5.43, 6.369, 6.583], [5.456, 2.917, 7.721], [0.52, 3.986, 5.214], [10.136, 7.292, 3.645], [6.688, 7.054, 3.549], [1.457, 4.48, 1.368], [0.219, 2.344, 9.575], [7.172, 5.313, 9.226], [7.142, 0.308, 3.964], [4.75, 9.62, 1.394], [6.729, 8.571, 8.945], [9.047, 9.134, 6.047]], "O": [[4.723, 9.468, 9.743], [1.283, 2.419, 0.951], [5.484, 8.485, 7.278], [0.368, 2.845, 7.556], [9.141, 5.419, 8.175], [5.197, 7.06, 9.508], [6.338, 8.589, 2.118], [0.218, 10.239, 6.98], [5.034, 7.368, 4.778], [3.478, 3.999, 0.989], [5.331, 3.565, 3.243], [0.013, 1.975, 5.309], [9.405, 7.135, 5.702], [5.912, 0.674, 8.031], [10.346, 7.27, 9.813], [0.199, 6.154, 1.524], [2.105, 8.109, 4.985], [1.071, 5.405, 6.626], [8.632, 8.937, 8.107], [3.614, 7.977, 1.227], [1.424, 3.55, 3.223], [7.178, 6.712, 7.666], [5.046, 6.315, 2.558], [8.397, 10.277, 2.423], [9.297, 1.672, 0.559], [5.157, 2.177, 9.82], [7.133, 10.016, 0.001], [2.402, 0.399, 4.993], [7.732, 7.44, 10.354], [3.39, 2.0, 3.19], [2.045, 9.072, 9.819], [7.062, 5.844, 5.355], [9.971, 9.435, 0.506], [3.626, 0.834, 0.858], [0.843, 0.432, 2.713], [1.304, 8.245, 2.731], [6.886, 2.718, 6.363], [3.572, 9.466, 3.18], [2.808, 5.726, 4.66], [8.072, 0.414, 5.839], [2.57, 6.038, 2.015], [6.945, 2.573, 1.22], [5.452, 4.87, 8.135], [1.3, 7.728, 7.712], [6.022, 4.877, 0.492], [8.638, 7.485, 2.247], [9.017, 1.343, 8.606], [2.373, 3.073, 5.631], [7.512, 5.112, 3.029], [7.749, 2.197, 3.933], [7.317, 3.303, 8.861], [1.528, 0.949, 8.965], [3.381, 9.947, 7.542], [3.523, 6.705, 7.125], [5.492, 0.69, 2.687], [5.267, 0.32, 5.214], [2.52, 6.406, 9.807], [3.561, 2.095, 7.646], [8.546, 4.937, 0.394], [0.028, 5.468, 4.024], [4.987, 4.262, 5.72], [8.941, 4.154, 5.827], [7.51, 8.708, 4.598], [0.756, 4.314, 9.872], [10.252, 9.229, 4.469]], "Zr": [[4.311, 5.957, 0.664], [4.842, 2.491, 1.474], [8.899, 2.116, 6.636], [0.183, 9.304, 8.817], [1.523, 7.696, 0.803]]}}, "run_times": ["melt and quench on the learned potential PET-MAD-S 1.6 (with VASP's single points, to correct its pressure), 6 runs (97 to 100 atoms): 6,528 to 9,343 s each on 4 vCPUs (AMD EPYC).", "r²SCAN+rVV10 relaxation in VASP, 6 runs (97 to 100 atoms): 247 to 728 s each on 16 vCPUs (AMD EPYC, Intel Xeon).", "r²SCAN response to a field in VASP, 4 runs (97 to 100 atoms): 731 to 1,712 s each on 16 vCPUs (AMD EPYC, Intel Xeon).", "r²SCAN+rVV10 force constants in VASP, 4 runs (97 to 100 atoms): 375 to 1,293 s each on 16 vCPUs (AMD EPYC, Intel Xeon).", "r²SCAN+rVV10 elastic constants in VASP, 6 runs (97 to 100 atoms): 806 to 2,188 s each on 16 vCPUs (AMD EPYC, Intel Xeon).", "HSE06 levels in VASP, 4 runs (97 to 100 atoms): 161 to 329 s each on 16 vCPUs (AMD EPYC).", "r²SCAN optical spectrum in VASP, 4 runs (97 to 100 atoms): 496 to 1,137 s each on 16 vCPUs (AMD EPYC)."]}